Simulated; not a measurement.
{"formula": "AgCd2(PO4)2", "space_group": "P-1", "property": "relaxed structure and formation energy", "method": {"name": "r²SCAN", "program": "dft", "known_error": "On oxides and halides in our tests, it missed measured formation enthalpies by 0.07 eV per atom and volumes by 1% on average. Its competing phases and elements may have used any of our builds. Put on one zero, their energies agreed within 0.13 meV per atom in nine of ten, but about one magnetic run in fifty ended in another state."}, "notes": ["A learned potential took the relaxation's first steps, and DFT finished it. No distortion of lower symmetry was looked for, except any that an order of spins or orbitals brings, so the crystal may be unstable against one.", "The hull is built from a list of measured and predicted phases of these elements, in the same method. Most of those were relaxed by a learned potential and then loosely by DFT, which in a few left the potential's cell as it was.", "In our tests the cohesive energies of 22 transition metals missed by 0.4 eV per atom on average, and a compound carries its elements' errors in proportion.", "A label such as O1 counts that element's sites, in the structure's order.", "The formation energy is relative to fcc Ag, hcp Cd, black P (measured enthalpies usually start from red P or else from white P, which lies higher) and O₂ molecules.", "Our list of phases has no other structure of this formula, so none was compared.", "Its gap is called direct or indirect in the zone of the magnetic cell, which is twice as large as the crystal's primitive cell and folds its bands.", "r²SCAN can choose the wrong magnetic order, or give one to a crystal that really has none."], "caution": "Some of these results are doubtful; see the notes after them.", "values": {"formation_energy_eV_per_atom": -1.832, "energy_above_hull_meV_per_atom": 3, "cohesive_energy_eV_per_atom": 4.49, "band_gap_eV": 0.86, "gap_is_direct": false, "least_direct_gap_eV": 0.97, "density_g_per_cm3": 5.0, "volume_Å3_per_atom": 13.36, "magnetic_order": "antiferromagnetic", "kind_of_order_is_decided_in_this_method": true, "net_moment_μB_per_formula_unit": 0.0, "dimensions_of_bonding": 3, "is_polar": false, "nearest_neighbours_Å": {"P–O": 1.52, "Ag–O": 2.12, "Cd–O": 2.23}, "neighbours": {"Ag": "4 O (2 at 2.12 and 2 at 2.16 Å) [AgO₄ square]", "Cd": "6 O (5 at 2.23 to 2.29 and 1 at 2.94 Å) [2 more O at 3.38 to 3.39 Å]", "P": "4 O at 1.52 to 1.56 Å", "O1": "1 P at 1.52 Å and 2 Cd at 2.23 and 2.94 Å", "O2 and O3": "1 P at 1.55 to 1.56 Å, 1 Ag at 2.12 to 2.16 Å and 1 Cd at 2.25 to 2.29 Å", "O4": "1 P at 1.54 Å and 2 Cd at 2.24 and 2.27 Å"}, "shortest_distances_of_other_pairs_Å": {"Cd–P": 3.19, "Cd–Cd": 3.52, "Ag–Cd": 3.6}, "lowest_mixture_of_other_formulas": [{"formula": "Cd2P2O7", "space_group": "P-1", "share_of_atoms": 0.423, "formation_energy_eV_per_atom": -2.128, "structure_is_from": "the Materials Project"}, {"formula": "Cd3(PO4)2", "space_group": "P2_1/c", "share_of_atoms": 0.333, "formation_energy_eV_per_atom": -2.043, "structure_is_by_analogy": true}, {"formula": "Ag3PO4", "space_group": "C2/c", "share_of_atoms": 0.205, "formation_energy_eV_per_atom": -1.234, "structure_is_by_analogy": true}, {"formula": "O2", "space_group": "C2/m", "share_of_atoms": 0.038, "formation_energy_eV_per_atom": -0.028, "structure_is_from": "the Materials Project"}], "energy_above_that_mixture_meV_per_atom": 3}, "structure": {"cell": {"a": 5.011, "b": 5.698, "c": 6.777, "alpha": 75.27, "beta": 85.8, "gamma": 68.2}, "sites": [["Ag", "1a", 0, 0, 0], ["Cd", "2i", 0.2951, 0.2737, 0.3121], ["P", "2i", 0.3666, 0.335, 0.7807], ["O", "2i", 0.1817, 0.6129, 0.6725], ["O", "2i", 0.2433, 0.2383, 0.9891], ["O", "2i", 0.3333, 0.6627, 0.1768], ["O", "2i", 0.3923, 0.1431, 0.6488]], "relaxed_in": "r²SCAN", "before_relaxation": {"source": "a calculated one from the Open Quantum Materials Database", "space_group": "P-1", "cell": {"a": 4.879, "b": 5.663, "c": 6.766, "alpha": 75.08, "beta": 84.65, "gamma": 69.13}, "sites": [["Ag", "1a", 0, 0, 0], ["Cd", "2i", 0.2944, 0.2668, 0.3191], ["P", "2i", 0.3708, 0.3371, 0.7792], ["O", "2i", 0.1951, 0.6169, 0.6679], ["O", "2i", 0.2473, 0.2465, 0.9943], ["O", "2i", 0.3147, 0.6661, 0.1913], ["O", "2i", 0.3767, 0.1392, 0.6551]]}}, "notes_on_the_results": {"notes": ["Through its 4 O, Ag shares corners with 4 Cd and 4 P. Through its 6 O, Cd shares edges with 1 Cd and 1 P, and corners with 2 Ag, 2 Cd (Cd–O–Cd 151°) and 4 P. Through its 4 O, P shares an edge with 1 Cd, and corners with 2 Ag and 4 Cd.", "The Ag₃PO₄ in the mixture lies 12 meV per atom below a measured form, which is in space group P-43n (COD 1007043).", "Without a U, the gap in r²SCAN of a compound with moments on an open d shell can be several times too narrow."]}, "run_times": {"relaxation_and_ground_state": ["The learned potential PET-MAD, first guess at the structure, which DFT may not use (13 atoms): 10 s on 4 vCPUs (Intel Xeon).", "r²SCAN single point, 2 runs (13 atoms): 10 s (75 k-points, light settings) and 20 s (60 k-points, spin-polarised) on 4 vCPUs (Intel Xeon).", "r²SCAN single point, 17 runs (spin-polarised): from 4 s (13 atoms, 75 k-points, light settings) to 17 s (13 atoms, 240 k-points) on 16 vCPUs, summing to 2.4 min.", "r²SCAN relaxation (13 atoms, 120 k-points, spin-polarised, 6 steps): 28 s on 16 vCPUs (Intel Xeon).", "r²SCAN single point with band energies, 2 runs (26 atoms, 120 k-points, spin-polarised): 33 s (bands at 54 k-points) and 98 s (bands at 250 k-points) on 16 vCPUs.", "Together these used 84 vCPU-minutes."]}}